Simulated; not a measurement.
{"material": "amorphous HfO₂ on InAlAs₂", "family": "amorphous insulators on silicon, germanium and other cubic channels", "design": {"channel": "InAlAs2", "host": "Hf", "guest": null, "share": 0.5, "nitrogen": 0}, "what": "one periodic stack of amorphous HfO₂ and InAlAs₂(001), with two interfaces", "formula": "Al24Hf46In24As40O104", "method": "A stack is periodic, with two abrupt interfaces on InAlAs₂(001), and has no native oxide, interlayer, hydrogen or fixed charge. Both of the channel's faces end in Al and In. The insulator has just enough extra anions to take the electrons of the faces' cut bonds. The channel is an unstrained, ordered cell of eight atoms, and not a random alloy. The insulator was melted and quenched between the faces by the learned potential PET-MAD, with every mass set to 25 u, under restraints that keep the channel whole, its back bonds free of anions, the anions apart and the film unpolarised. Then r²SCAN relaxed it for up to about eight steps at one k-point, with the channel's inner planes held, and lined up the two sides by the potentials at their atoms. The insulator's edges are medians over 6 cells of the glass alone, which PET-MAD quenched and r²SCAN relaxed. They are from PBE0 with 1/ε∞ of exact exchange, in one snapshot of PET-MAD's zero-point and 300 K vibrations. The channel's edges are HSE06's at r²SCAN's lattice, with the valence edge raised as spin–orbit coupling raises r²SCAN's. The code is our DFT code, but for the channel's lattice and spin–orbit shift and the glass's ε∞, which are VASP's.", "check_against_measurements": {"summary": "This method failed its check, against internal photoemission from one group on 12 channels and photoemission from seven groups on silicon. Between channels, a change in the insulator's conduction edge over the channel's valence edge was 0.68 eV off (root mean square), where 0.5 was allowed and predicting no change gives 0.70. A change of insulator was 0.69 eV off for electrons, against 0.64, and 0.87 for holes, against 0.92. Without silica, both were about twice as far off as predicting no change. Against internal photoemission, the conduction edges of insulators other than silica lay 0.5 eV too low on silicon, on average, and 0.5 eV too high on germanium. Barriers for holes were 0.7 eV too high on average, and Al₂O₃'s and HfO₂'s on silicon 0.9 to 2.3 eV too high. Nine of the alloy channels weren't compared, SiGe among them. The channel's gap, which the barrier for electrons subtracts, is unchecked, as are the density, the permittivity and the bonds.", "properties": {}}, "caveats": ["The potential feels no long-range field, and it sets where the ions near the interface end up, and so the interface's dipole. Melting eight pairs again in r²SCAN moved their mean barriers by up to 0.7 eV, and the standard errors leave that out.", "A stack has a gap if r²SCAN gives it over 0.3 eV at its one k-point. The others are averaged in, and the mean is unsound if they are the majority.", "By our own rule, a cell is partly crystallised if its cations' strongest Bragg peak is over half a perfect crystal's. Glassy ones have 0.15 to 0.4 of it, and some lie between.", "The hybrid's gaps of these glasses can miss those of real films by about 2 eV either way. Silica's is 9.9 eV against a measured 8.9 (Afanas'ev and Stesmans, 2000)."], "this_stack": {"electron_barrier_ev": 1.729, "hole_barrier_ev": 3.142, "r2scan_gap_at_one_k_point_ev": 1.389}, "mean_of_all_stacks": {"electron_barrier_ev": 1.93, "hole_barrier_ev": 2.941, "percent_with_a_gap": 100.0}, "partly_crystallised": false, "strongest_bragg_peak_of_the_cations": 0.202, "mean_atom_of_the_channel_faces": {"bonds_to_insulator_anions": 2.25, "bonds_to_insulator_cations": 0.188, "bonds_along_the_face": 0.0, "share_with_under_four_bonds": 0.062}, "largest_force_left_ev_angstrom": 0.07, "quench_ps": 13.8, "structure_from_learned_potential": {"lattice_angstrom": [[11.771, 0.0, 0.0], [0.0, 11.771, 0.0], [0.0, 0.0, 31.031]], "sites_fractional": [["Al", 0.0289, 0.0231, 0.4939], ["In", 0.2903, 0.301, 0.4595], ["Al", 0.0271, 0.5073, 0.4729], ["In", 0.2352, 0.7255, 0.4581], ["Al", 0.5288, 0.0097, 0.4744], ["In", 0.75, 0.2419, 0.4595], ["Al", 0.5063, 0.4932, 0.503], ["In", 0.7203, 0.733, 0.4765], ["As", 0.1174, 0.3802, 0.4192], ["As", 0.3951, 0.1258, 0.429], ["As", 0.1046, 0.8864, 0.4296], ["As", 0.399, 0.6124, 0.4248], ["As", 0.6037, 0.388, 0.4334], ["As", 0.9051, 0.1182, 0.4259], ["As", 0.6093, 0.8692, 0.4236], ["As", 0.8888, 0.632, 0.4328], ["Al", 0.9998, 0.2477, 0.3775], ["In", 0.2489, 0.9995, 0.381], ["Al", 0.998, 0.7567, 0.381], ["In", 0.2578, 0.509, 0.3759], ["Al", 0.5062, 0.2557, 0.3802], ["In", 0.7538, 0.0012, 0.3807], ["Al", 0.4943, 0.7451, 0.3778], ["In", 0.7506, 0.5029, 0.3829], ["As", 0.1142, 0.125, 0.3319], ["As", 0.3858, 0.375, 0.3319], ["As", 0.1142, 0.625, 0.3319], ["As", 0.3858, 0.875, 0.3319], ["As", 0.6142, 0.125, 0.3319], ["As", 0.8858, 0.375, 0.3319], ["As", 0.6142, 0.625, 0.3319], ["As", 0.8858, 0.875, 0.3319], ["Al", 0.0, 0.0, 0.2845], ["In", 0.25, 0.25, 0.2845], ["Al", 0.0, 0.5, 0.2845], ["In", 0.25, 0.75, 0.2845], ["Al", 0.5, 0.0, 0.2845], ["In", 0.75, 0.25, 0.2845], ["Al", 0.5, 0.5, 0.2845], ["In", 0.75, 0.75, 0.2845], ["As", 0.1142, 0.375, 0.2371], ["As", 0.3858, 0.125, 0.2371], ["As", 0.1142, 0.875, 0.2371], ["As", 0.3858, 0.625, 0.2371], ["As", 0.6142, 0.375, 0.2371], ["As", 0.8858, 0.125, 0.2371], ["As", 0.6142, 0.875, 0.2371], ["As", 0.8858, 0.625, 0.2371], ["Al", 0.0, 0.25, 0.1897], ["In", 0.25, 0.0, 0.1897], ["Al", 0.0, 0.75, 0.1897], ["In", 0.25, 0.5, 0.1897], ["Al", 0.5, 0.25, 0.1897], ["In", 0.75, 0.0, 0.1897], ["Al", 0.5, 0.75, 0.1897], ["In", 0.75, 0.5, 0.1897], ["As", 0.1142, 0.125, 0.1422], ["As", 0.3858, 0.375, 0.1422], ["As", 0.1142, 0.625, 0.1422], ["As", 0.3858, 0.875, 0.1422], ["As", 0.6142, 0.125, 0.1422], ["As", 0.8858, 0.375, 0.1422], ["As", 0.6142, 0.625, 0.1422], ["As", 0.8858, 0.875, 0.1422], ["Al", 0.0022, 0.9932, 0.091], ["In", 0.2574, 0.2399, 0.0959], ["Al", 0.9984, 0.5009, 0.0975], ["In", 0.254, 0.7488, 0.0947], ["Al", 0.4995, 0.9998, 0.0911], ["In", 0.7545, 0.2428, 0.0928], ["Al", 0.5015, 0.499, 0.0962], ["In", 0.7457, 0.7564, 0.0931], ["As", 0.1116, 0.3675, 0.0554], ["As", 0.3876, 0.1278, 0.041], ["As", 0.1253, 0.8684, 0.0407], ["As", 0.3971, 0.6296, 0.0518], ["As", 0.6243, 0.3795, 0.0481], ["As", 0.8795, 0.1105, 0.0409], ["As", 0.6052, 0.8692, 0.0413], ["As", 0.8983, 0.6329, 0.0496], ["Al", 0.0145, 0.2405, 0.0055], ["In", 0.2395, 0.0143, 0.9889], ["Al", 0.0486, 0.7016, 0.9974], ["In", 0.255, 0.4961, 0.0156], ["Al", 0.4798, 0.2908, 0.0007], ["In", 0.7418, 0.9787, 0.9888], ["Al", 0.5806, 0.7555, 0.9699], ["In", 0.7542, 0.5217, 0.0031], ["Hf", 0.2538, 0.5194, 0.5428], ["Hf", 0.6996, 0.2943, 0.5898], ["Hf", 0.8024, 0.757, 0.7012], ["Hf", 0.739, 0.3807, 0.7597], ["O", 0.3298, 0.5479, 0.9074], ["Hf", 0.1235, 0.6664, 0.6339], ["O", 0.4045, 0.8356, 0.5884], ["O", 0.3288, 0.5863, 0.7463], ["Hf", 0.9782, 0.293, 0.5457], ["Hf", 0.4924, 0.9996, 0.589], ["Hf", 0.5959, 0.9584, 0.8886], ["O", 0.8984, 0.9883, 0.8077], ["O", 0.504, 0.5663, 0.6582], ["O", 0.5464, 0.2323, 0.9566], ["O", 0.5201, 0.1086, 0.8746], ["O", 0.7603, 0.6703, 0.6443], ["O", 0.8547, 0.3819, 0.5861], ["O", 0.3588, 0.4244, 0.4995], ["Hf", 0.0434, 0.7128, 0.7457], ["O", 0.6653, 0.8274, 0.5355], ["O", 0.3845, 0.2825, 0.8771], ["O", 0.7978, 0.9723, 0.5908], ["O", 0.5804, 0.9855, 0.7743], ["O", 0.1316, 0.9247, 0.8514], ["O", 0.4021, 0.3812, 0.7087], ["O", 0.4698, 0.1345, 0.7104], ["Hf", 0.4923, 0.4911, 0.5972], ["Hf", 0.2983, 0.4286, 0.8658], ["O", 0.966, 0.081, 0.7027], ["Hf", 0.8464, 0.7112, 0.9209], ["Hf", 0.347, 0.1089, 0.8677], ["Hf", 0.7458, 0.0565, 0.5364], ["Hf", 0.8346, 0.8224, 0.8255], ["Hf", 0.4632, 0.3917, 0.7762], ["Hf", 0.3784, 0.7678, 0.9079], ["O", 0.0925, 0.5463, 0.7578], ["O", 0.3243, 0.7798, 0.5136], ["Hf", 0.2895, 0.8841, 0.818], ["O", 0.1909, 0.507, 0.6669], ["O", 0.7336, 0.7906, 0.9557], ["O", 0.9852, 0.5993, 0.6148], ["Hf", 0.1229, 0.2099, 0.9213], ["O", 0.191, 0.0113, 0.6814], ["O", 0.5212, 0.8627, 0.9334], ["Hf", 0.6006, 0.1363, 0.7496], ["Hf", 0.4109, 0.2307, 0.6658], ["O", 0.5176, 0.6601, 0.8909], ["O", 0.2281, 0.8246, 0.9345], ["O", 0.3091, 0.0493, 0.8102], ["O", 0.0471, 0.1627, 0.5133], ["O", 0.6172, 0.7664, 0.7077], ["O", 0.1206, 0.1535, 0.9833], ["O", 0.8861, 0.2946, 0.7321], ["Hf", 0.4945, 0.7536, 0.5374], ["O", 0.7533, 0.2223, 0.7911], ["O", 0.4422, 0.4797, 0.83], ["O", 0.6557, 0.0856, 0.4821], ["Hf", 0.5677, 0.2697, 0.8977], ["O", 0.9308, 0.8285, 0.8793], ["O", 0.6819, 0.4544, 0.6221], ["O", 0.6768, 0.8748, 0.8404], ["O", 0.5916, 0.8937, 0.625], ["O", 0.7823, 0.4678, 0.6981], ["O", 0.3238, 0.4353, 0.5977], ["Hf", 0.8531, 0.5048, 0.6338], ["Hf", 0.1071, 0.7832, 0.8928], ["O", 0.1678, 0.3772, 0.9116], ["O", 0.2382, 0.2472, 0.6541], ["O", 0.1586, 0.72, 0.6954], ["O", 0.2422, 0.0089, 0.584], ["O", 0.1013, 0.8228, 0.6079], ["O", 0.4062, 0.8209, 0.7739], ["O", 0.1469, 0.5811, 0.4939], ["Hf", 0.6129, 0.5732, 0.8499], ["O", 0.9992, 0.7603, 0.9495], ["O", 0.1748, 0.1858, 0.8529], ["O", 0.3794, 0.7825, 0.6748], ["O", 0.8928, 0.4597, 0.7848], ["O", 0.7696, 0.1926, 0.632], ["O", 0.0854, 0.099, 0.7741], ["Hf", 0.5928, 0.8193, 0.7727], ["O", 0.112, 0.572, 0.9778], ["O", 0.576, 0.6822, 0.5913], ["O", 0.9659, 0.2272, 0.8167], ["O", 0.2563, 0.7428, 0.8567], ["O", 0.7708, 0.6663, 0.8634], ["O", 0.9945, 0.12, 0.8985], ["Hf", 0.3096, 0.7445, 0.7287], ["O", 0.0989, 0.9155, 0.5289], ["O", 0.1438, 0.4265, 0.8286], ["O", 0.5796, 0.6323, 0.497], ["O", 0.595, 0.4797, 0.7481], ["Hf", 0.7347, 0.8007, 0.5981], ["O", 0.9937, 0.3206, 0.9577], ["O", 0.5322, 0.2516, 0.7919], ["O", 0.757, 0.0804, 0.7197], ["O", 0.3988, 0.9186, 0.8693], ["Hf", 0.2379, 0.8462, 0.5652], ["O", 0.2593, 0.0923, 0.9237], ["O", 0.0548, 0.6122, 0.8841], ["O", 0.2255, 0.658, 0.5823], ["O", 0.8962, 0.9822, 0.5168], ["O", 0.1089, 0.3405, 0.7356], ["Hf", 0.9681, 0.9063, 0.5737], ["O", 0.2947, 0.3404, 0.7811], ["O", 0.8059, 0.8821, 0.6601], ["Hf", 0.8857, 0.1406, 0.7588], ["Hf", 0.4752, 0.5377, 0.944], ["Hf", 0.1417, 0.2698, 0.7951], ["Hf", 0.0289, 0.0586, 0.842], ["O", 0.5736, 0.4114, 0.5474], ["Hf", 0.9693, 0.4431, 0.722], ["Hf", 0.2463, 0.4528, 0.725], ["O", 0.4106, 0.11, 0.6225], ["O", 0.1223, 0.4146, 0.5611], ["Hf", 0.0879, 0.9773, 0.7269], ["O", 0.9904, 0.4113, 0.6584], ["O", 0.644, 0.2894, 0.7139], ["Hf", 0.0257, 0.4767, 0.9308], ["O", 0.9523, 0.4045, 0.5002], ["O", 0.9743, 0.7027, 0.8056], ["O", 0.7694, 0.7904, 0.7654], ["O", 0.8704, 0.5524, 0.9468], ["O", 0.4819, 0.956, 0.5239], ["O", 0.7083, 0.018, 0.9265], ["Hf", 0.5259, 0.7425, 0.6524], ["O", 0.9288, 0.6304, 0.7081], ["O", 0.6142, 0.12, 0.5728], ["Hf", 0.1563, 0.0941, 0.6266], ["O", 0.1791, 0.841, 0.7629], ["O", 0.4, 0.4092, 0.981], ["O", 0.8793, 0.7678, 0.5698], ["O", 0.7327, 0.2484, 0.8888], ["O", 0.9656, 0.852, 0.7226], ["O", 0.423, 0.5829, 0.5456], ["O", 0.0684, 0.2347, 0.6019], ["O", 0.9942, 0.0277, 0.6212], ["O", 0.9374, 0.429, 0.8722], ["Hf", 0.6055, 0.4352, 0.6829], ["Hf", 0.0098, 0.5351, 0.8255], ["Hf", 0.8387, 0.054, 0.6576], ["O", 0.5256, 0.3306, 0.6336], ["Hf", 0.8272, 0.3157, 0.8467], ["O", 0.5714, 0.4429, 0.9025], ["O", 0.7038, 0.4255, 0.8248], ["O", 0.6189, 0.6051, 0.9737], ["Hf", 0.1513, 0.3751, 0.6242], ["O", 0.5791, 0.6735, 0.8032], ["O", 0.4291, 0.6972, 0.9647], ["O", 0.802, 0.2181, 0.5363]]}, "structure_after_r2scan": {"lattice_angstrom": [[11.771, 0.0, 0.0], [0.0, 11.771, 0.0], [0.0, 0.0, 31.031]], "sites_fractional": [["Al", 0.0256, 0.02, 0.4939], ["In", 0.2855, 0.2985, 0.4622], ["Al", 0.024, 0.5048, 0.4729], ["In", 0.2343, 0.7241, 0.4589], ["Al", 0.521, 0.0095, 0.4748], ["In", 0.7498, 0.2371, 0.4647], ["Al", 0.5043, 0.4971, 0.504], ["In", 0.7198, 0.7378, 0.4752], ["As", 0.1166, 0.3785, 0.4201], ["As", 0.3912, 0.1271, 0.4294], ["As", 0.1038, 0.8834, 0.4307], ["As", 0.3981, 0.6125, 0.4258], ["As", 0.6062, 0.3833, 0.4353], ["As", 0.9026, 0.1181, 0.4268], ["As", 0.6055, 0.8705, 0.4236], ["As", 0.8869, 0.6324, 0.433], ["Al", 0.9985, 0.2467, 0.3779], ["In", 0.2472, 0.998, 0.3812], ["Al", 0.9978, 0.7556, 0.3808], ["In", 0.2571, 0.5071, 0.3766], ["Al", 0.5062, 0.2555, 0.3808], ["In", 0.7535, 0.0018, 0.3809], ["Al", 0.4929, 0.7439, 0.3778], ["In", 0.7487, 0.5003, 0.3834], ["As", 0.1142, 0.125, 0.3319], ["As", 0.3858, 0.375, 0.3319], ["As", 0.1142, 0.625, 0.3319], ["As", 0.3858, 0.875, 0.3319], ["As", 0.6142, 0.125, 0.3319], ["As", 0.8858, 0.375, 0.3319], ["As", 0.6142, 0.625, 0.3319], ["As", 0.8858, 0.875, 0.3319], ["Al", 0.0, 0.0, 0.2845], ["In", 0.25, 0.25, 0.2845], ["Al", 0.0, 0.5, 0.2845], ["In", 0.25, 0.75, 0.2845], ["Al", 0.5, 0.0, 0.2845], ["In", 0.75, 0.25, 0.2845], ["Al", 0.5, 0.5, 0.2845], ["In", 0.75, 0.75, 0.2845], ["As", 0.1142, 0.375, 0.2371], ["As", 0.3858, 0.125, 0.2371], ["As", 0.1142, 0.875, 0.2371], ["As", 0.3858, 0.625, 0.2371], ["As", 0.6142, 0.375, 0.2371], ["As", 0.8858, 0.125, 0.2371], ["As", 0.6142, 0.875, 0.2371], ["As", 0.8858, 0.625, 0.2371], ["Al", 0.0, 0.25, 0.1897], ["In", 0.25, 0.0, 0.1897], ["Al", 0.0, 0.75, 0.1897], ["In", 0.25, 0.5, 0.1897], ["Al", 0.5, 0.25, 0.1897], ["In", 0.75, 0.0, 0.1897], ["Al", 0.5, 0.75, 0.1897], ["In", 0.75, 0.5, 0.1897], ["As", 0.1142, 0.125, 0.1422], ["As", 0.3858, 0.375, 0.1422], ["As", 0.1142, 0.625, 0.1422], ["As", 0.3858, 0.875, 0.1422], ["As", 0.6142, 0.125, 0.1422], ["As", 0.8858, 0.375, 0.1422], ["As", 0.6142, 0.625, 0.1422], ["As", 0.8858, 0.875, 0.1422], ["Al", 0.0012, 0.9938, 0.0913], ["In", 0.2569, 0.2408, 0.0959], ["Al", 0.998, 0.502, 0.0974], ["In", 0.2532, 0.7491, 0.0949], ["Al", 0.4982, 0.0014, 0.0917], ["In", 0.7536, 0.2437, 0.0935], ["Al", 0.4984, 0.5011, 0.0959], ["In", 0.7449, 0.7581, 0.0935], ["As", 0.1102, 0.3682, 0.0554], ["As", 0.3878, 0.1291, 0.0409], ["As", 0.123, 0.8692, 0.0411], ["As", 0.3951, 0.6312, 0.0509], ["As", 0.6237, 0.3809, 0.0483], ["As", 0.8769, 0.1109, 0.0415], ["As", 0.6032, 0.8707, 0.0421], ["As", 0.8971, 0.6354, 0.05], ["Al", 0.0106, 0.2413, 0.0068], ["In", 0.2362, 0.0168, 0.9906], ["Al", 0.046, 0.7033, 0.9978], ["In", 0.2529, 0.4962, 0.0152], ["Al", 0.4808, 0.292, 0.001], ["In", 0.7396, 0.9824, 0.9889], ["Al", 0.5793, 0.7615, 0.9702], ["In", 0.7516, 0.5248, 0.0038], ["Hf", 0.2492, 0.5193, 0.5426], ["Hf", 0.7014, 0.2851, 0.5879], ["Hf", 0.7946, 0.7534, 0.7021], ["Hf", 0.7251, 0.3788, 0.7608], ["O", 0.3229, 0.5491, 0.9119], ["Hf", 0.1197, 0.6631, 0.6351], ["O", 0.4039, 0.8275, 0.5913], ["O", 0.3215, 0.579, 0.7483], ["Hf", 0.9752, 0.2881, 0.5445], ["Hf", 0.4798, 0.0019, 0.5907], ["Hf", 0.5942, 0.9655, 0.8879], ["O", 0.8926, 0.9871, 0.8087], ["O", 0.5025, 0.5687, 0.6524], ["O", 0.5459, 0.2346, 0.9564], ["O", 0.5173, 0.1151, 0.8743], ["O", 0.7607, 0.668, 0.6452], ["O", 0.8553, 0.3759, 0.586], ["O", 0.3566, 0.4273, 0.5004], ["Hf", 0.036, 0.7113, 0.7471], ["O", 0.6748, 0.8531, 0.5352], ["O", 0.3792, 0.2857, 0.8786], ["O", 0.8018, 0.9777, 0.5941], ["O", 0.5753, 0.987, 0.7758], ["O", 0.1271, 0.9241, 0.8514], ["O", 0.3953, 0.3867, 0.7075], ["O", 0.4594, 0.1337, 0.7136], ["Hf", 0.4806, 0.4738, 0.5971], ["Hf", 0.2921, 0.4321, 0.8695], ["O", 0.9591, 0.0792, 0.7051], ["Hf", 0.8423, 0.7145, 0.9224], ["Hf", 0.343, 0.1117, 0.8691], ["Hf", 0.7339, 0.032, 0.5364], ["Hf", 0.8292, 0.823, 0.8258], ["Hf", 0.4525, 0.4043, 0.7756], ["Hf", 0.3761, 0.776, 0.9087], ["O", 0.0861, 0.5438, 0.7589], ["O", 0.3215, 0.7747, 0.5156], ["Hf", 0.2853, 0.8878, 0.8182], ["O", 0.1839, 0.5037, 0.6667], ["O", 0.7332, 0.7972, 0.9575], ["O", 0.983, 0.5939, 0.6161], ["Hf", 0.1166, 0.2088, 0.9227], ["O", 0.1872, 0.0133, 0.6832], ["O", 0.5227, 0.8689, 0.9328], ["Hf", 0.5938, 0.1383, 0.7505], ["Hf", 0.4024, 0.2327, 0.6694], ["O", 0.5082, 0.6629, 0.8909], ["O", 0.2236, 0.8261, 0.935], ["O", 0.304, 0.0539, 0.8111], ["O", 0.0476, 0.1593, 0.5128], ["O", 0.6088, 0.767, 0.7068], ["O", 0.116, 0.153, 0.9849], ["O", 0.874, 0.2931, 0.7332], ["Hf", 0.4947, 0.7588, 0.5377], ["O", 0.7459, 0.2213, 0.7925], ["O", 0.4281, 0.4824, 0.8309], ["O", 0.6484, 0.0834, 0.4831], ["Hf", 0.5636, 0.2756, 0.8979], ["O", 0.9265, 0.827, 0.8794], ["O", 0.6801, 0.4449, 0.6217], ["O", 0.6732, 0.8765, 0.841], ["O", 0.5847, 0.9042, 0.6272], ["O", 0.7764, 0.4669, 0.6986], ["O", 0.3138, 0.426, 0.5971], ["Hf", 0.8486, 0.499, 0.6336], ["Hf", 0.1045, 0.7824, 0.8928], ["O", 0.163, 0.3761, 0.9134], ["O", 0.2298, 0.248, 0.657], ["O", 0.1526, 0.7139, 0.6972], ["O", 0.253, 0.002, 0.587], ["O", 0.0993, 0.8205, 0.6094], ["O", 0.401, 0.8199, 0.7745], ["O", 0.1425, 0.5808, 0.4947], ["Hf", 0.61, 0.5786, 0.8516], ["O", 0.9972, 0.7606, 0.9495], ["O", 0.1675, 0.1847, 0.855], ["O", 0.3715, 0.7762, 0.6769], ["O", 0.8867, 0.4527, 0.7875], ["O", 0.7665, 0.1918, 0.6334], ["O", 0.083, 0.0954, 0.7755], ["Hf", 0.5862, 0.8196, 0.772], ["O", 0.1072, 0.5728, 0.9786], ["O", 0.5885, 0.7037, 0.5897], ["O", 0.9599, 0.2237, 0.8177], ["O", 0.2561, 0.7464, 0.8573], ["O", 0.7621, 0.6683, 0.8658], ["O", 0.9904, 0.1148, 0.9006], ["Hf", 0.3033, 0.7384, 0.7307], ["O", 0.0996, 0.9171, 0.531], ["O", 0.1449, 0.4223, 0.8289], ["O", 0.5807, 0.6383, 0.4995], ["O", 0.5881, 0.4842, 0.7463], ["Hf", 0.7344, 0.8058, 0.6012], ["O", 0.989, 0.3204, 0.9587], ["O", 0.534, 0.2688, 0.7899], ["O", 0.7482, 0.0819, 0.7204], ["O", 0.3938, 0.9255, 0.8701], ["Hf", 0.2347, 0.841, 0.5666], ["O", 0.2563, 0.0946, 0.9253], ["O", 0.0592, 0.6089, 0.8839], ["O", 0.2229, 0.6541, 0.5841], ["O", 0.8945, 0.98, 0.5186], ["O", 0.0977, 0.3385, 0.738], ["Hf", 0.9684, 0.909, 0.5757], ["O", 0.2908, 0.331, 0.7773], ["O", 0.7984, 0.8819, 0.6626], ["Hf", 0.8777, 0.1398, 0.76], ["Hf", 0.4718, 0.5434, 0.9457], ["Hf", 0.1428, 0.2633, 0.7954], ["Hf", 0.0227, 0.0582, 0.8434], ["O", 0.5691, 0.407, 0.5468], ["Hf", 0.9581, 0.4401, 0.7237], ["Hf", 0.2353, 0.4486, 0.7248], ["O", 0.4046, 0.1166, 0.6246], ["O", 0.1163, 0.415, 0.5608], ["Hf", 0.0825, 0.9765, 0.7279], ["O", 0.9829, 0.4067, 0.66], ["O", 0.6362, 0.29, 0.7129], ["Hf", 0.0219, 0.4771, 0.932], ["O", 0.9485, 0.401, 0.4997], ["O", 0.9679, 0.6988, 0.8071], ["O", 0.7623, 0.7888, 0.766], ["O", 0.8675, 0.555, 0.9472], ["O", 0.4755, 0.9509, 0.5246], ["O", 0.7073, 0.0208, 0.9259], ["Hf", 0.5161, 0.7481, 0.6499], ["O", 0.9203, 0.6277, 0.7113], ["O", 0.6092, 0.112, 0.5733], ["Hf", 0.1607, 0.093, 0.6275], ["O", 0.1743, 0.8397, 0.7638], ["O", 0.4016, 0.411, 0.9822], ["O", 0.8782, 0.7712, 0.5731], ["O", 0.7292, 0.257, 0.8893], ["O", 0.9607, 0.85, 0.7233], ["O", 0.4232, 0.5829, 0.5485], ["O", 0.0706, 0.2294, 0.6002], ["O", 0.998, 0.0266, 0.6243], ["O", 0.9358, 0.4289, 0.873], ["Hf", 0.6011, 0.4358, 0.6818], ["Hf", 0.0092, 0.5313, 0.8259], ["Hf", 0.8351, 0.0536, 0.6587], ["O", 0.5158, 0.3282, 0.6352], ["Hf", 0.8236, 0.3199, 0.8462], ["O", 0.5651, 0.4486, 0.9035], ["O", 0.6959, 0.4301, 0.8257], ["O", 0.6189, 0.6112, 0.9733], ["Hf", 0.1429, 0.3725, 0.6235], ["O", 0.5749, 0.6745, 0.8035], ["O", 0.4298, 0.7062, 0.965], ["O", 0.7984, 0.209, 0.5364]]}, "definitions": "The barrier for holes is the channel's valence edge less the insulator's, and that for electrons is the insulator's conduction edge less the channel's. By our own rule, the glass's valence edge passes over one filled level for every 20 anions, which in oxides usually puts it 0.2 to 0.7 eV under the highest, and with nitrogen can put it further. Its conduction edge passes over up to as many empty levels that are spread over fewer than ten atoms.", "run_times": ["r²SCAN and HSE06 on the channel's crystal in our DFT code (8 atoms): 322 s on 16 vCPUs (Intel Xeon).", "melt, quench and vibrations of the glass with PET-MAD, 6 runs (99 atoms): 858 to 1,550 s each on 4 vCPUs (AMD EPYC, Intel Xeon).", "r²SCAN relaxation of the glass in our DFT code, 6 runs (99 atoms): 121 to 575 s each on 16 vCPUs (AMD EPYC, Intel Xeon).", "levels of the glass in our DFT code, once with HSE06 and twice with dielectric-dependent PBE0, 6 runs (99 atoms): 457 to 883 s each on 16 vCPUs (AMD EPYC, Intel Xeon).", "melt and quench of the insulator on the channel with PET-MAD, 10 runs (238 atoms): 552 to 1,368 s each on 16 vCPUs (AMD EPYC, Intel Xeon).", "r²SCAN relaxation of the stack in our DFT code, 10 runs (238 atoms): 371 to 813 s each on 16 vCPUs (AMD EPYC, Intel Xeon)."]}